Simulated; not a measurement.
{"formula": "RhSi3P3", "space_group": "P2_1", "property": "Seebeck coefficient against doping and temperature", "of": {"carriers": "holes"}, "method": {"name": "Boltzmann equation at a constant relaxation time, on r²SCAN's bands with spin–orbit coupling", "program": "The DFT code and BoltzTraP2 26.3.1", "known_error": "In our only tests with gaps over 1 eV in r²SCAN, on three oxides and TiCoSb, whose gaps reach 2.2 eV, it fell short of all 14 measured coefficients, typically by a third. Our checks add no k-points between the lines that a note describes, so a value can occasionally be off by several times what they show, above all where many bands cross near an edge, as in a supercell."}, "notes": ["Each mass is that of one parabolic band with as many holes and the same conductivity or Seebeck coefficient.", "The values without an axis are for grains of all orientations side by side. In so low a symmetry the axes are the conductivity's principal ones, which are found anew at each doping and temperature.", "While one sign of carrier conducts, the coefficient depends on how the relaxation time changes with energy, and not on its length. The second set of values has scattering in proportion to the density of states, which in doped crystals missed measurements by more, nearly always falling short, and sometimes had the wrong sign.", "The highest power factor is sought among the dopings of 10¹⁷ to 10²¹ per cm³ that give the coefficient the carriers' own sign, and leave the Fermi level within 0.5 eV of the gap.", "Doping only moves the Fermi level in the static crystal's bands, which is crude at 10²¹ per cm³. Phonon drag and polarons are left out, and whether the crystal can be so doped or so heated isn't calculated.", "The remaining notes are on the crystal's structure and ground state.", "The gap in r²SCAN is typically 20 to 30% too narrow, by our tests."], "caution": "The crystal's structure or ground state is in some doubt; see the notes after the results.", "values": {"net_doping_per_cm3": [1e+18, 1e+19, 1e+20, 1e+21], "seebeck_coefficient_microvolt_per_K": {"300 K": [583, 385, 193, 52], "600 K": [665, 467, 271, 96], "900 K": [705, 513, 316, 130]}, "seebeck_coefficient_with_scattering_by_density_of_states_microvolt_per_K": {"300 K": [537, 340, 150, 13], "600 K": [612, 414, 218, 42], "900 K": [652, 459, 262, 74]}, "seebeck_coefficient_by_axis_microvolt_per_K": {"best conducting": {"300 K": [581, 383, 190, 46], "600 K": [658, 460, 264, 88], "900 K": [698, 505, 308, 122]}, "second": {"300 K": [594, 397, 213, 64], "600 K": [692, 493, 298, 112], "900 K": [725, 533, 335, 140]}, "third": {"300 K": [572, 373, 174, 48], "600 K": [643, 444, 249, 96], "900 K": [695, 507, 312, 145]}}, "conductivity_over_relaxation_time_1e18_per_ohm_m_s": {"300 K": [0.034, 0.34, 3.4, 27], "600 K": [0.03, 0.3, 2.9, 23], "900 K": [0.024, 0.24, 2.4, 19]}, "conductivity_over_relaxation_time_by_axis_1e18_per_ohm_m_s": {"best conducting": {"300 K": [0.069, 0.69, 6.9, 50], "600 K": [0.058, 0.58, 5.7, 42], "900 K": [0.045, 0.45, 4.4, 34]}, "second": {"300 K": [0.022, 0.22, 2.2, 26], "600 K": [0.023, 0.23, 2.3, 22], "900 K": [0.021, 0.21, 2.1, 18]}, "third": {"300 K": [0.011, 0.11, 1.1, 5.6], "600 K": [0.0084, 0.083, 0.79, 5.2], "900 K": [0.0063, 0.062, 0.6, 4.6]}}, "undoped_seebeck_coefficient_microvolt_per_K": {"600 K": -149, "900 K": -102}, "undoped_seebeck_coefficient_with_scattering_by_density_of_states_microvolt_per_K": {"600 K": null, "900 K": -45}, "undoped_seebeck_coefficient_by_axis_microvolt_per_K": {"best conducting": {"600 K": -131, "900 K": -74}, "second": {"600 K": -104, "900 K": -63}, "third": {"600 K": -351, "900 K": -340}}, "undoped_conductivity_over_relaxation_time_1e18_per_ohm_m_s": {"600 K": 1.7e-05, "900 K": 0.0027}, "undoped_conductivity_over_relaxation_time_by_axis_1e18_per_ohm_m_s": {"best conducting": {"600 K": 3.2e-05, "900 K": 0.005}, "second": {"600 K": 1.2e-05, "900 K": 0.0022}, "third": {"600 K": 5.7e-06, "900 K": 0.00095}}, "undoped_carriers_of_each_sign_per_cm3": {"600 K": 250000000000000.0, "900 K": 5.1e+16}, "fermi_level_below_the_valence_band_top_eV": {"300 K": [-0.11, -0.05, 0.02, 0.16], "600 K": [-0.28, -0.16, -0.03, 0.14], "900 K": [-0.47, -0.29, -0.11, 0.11]}, "conductivity_mass_in_electron_masses": {"300 K": [0.83, 0.83, 0.83, 1.0], "600 K": [0.94, 0.94, 0.96, 1.2], "900 K": [1.2, 1.2, 1.2, 1.5]}, "seebeck_mass_in_electron_masses": {"300 K": [2.0, 2.0, 2.0, 1.7], "600 K": [1.9, 1.9, 1.9, 1.7], "900 K": [1.8, 1.8, 1.8, 1.7]}, "highest_power_factor_over_relaxation_time_1e10_W_per_m_K2_s": {"300 K": 14, "600 K": 28, "900 K": 36}, "doping_at_that_power_factor_per_cm3": {"300 K": 2e+20, "600 K": 4e+20, "900 K": 5e+20}, "seebeck_coefficient_at_that_power_factor_microvolt_per_K": {"300 K": 148, "600 K": 167, "900 K": 180}, "gap_of_these_bands_eV": 1.41}, "structure": {"cell": {"a": 6.065, "b": 5.865, "c": 13.061, "beta": 90.02}, "sites": [["Rh", "2a", 0.012, 0, 0.3795], ["Rh", "2a", 0.4849, 0.0705, 0.8796], ["Si", "2a", 0.0626, 0.531, 0.9299], ["Si", "2a", 0.0849, 0.3751, 0.4515], ["Si", "2a", 0.1604, 0.5019, 0.1821], ["Si", "2a", 0.3739, 0.9655, 0.715], ["Si", "2a", 0.3719, 0.9456, 0.4279], ["Si", "2a", 0.4683, 0.9487, 0.1727], ["P", "2a", 0.0305, 0.1123, 0.6747], ["P", "2a", 0.1133, 0.1436, 0.9267], ["P", "2a", 0.1304, 0.1136, 0.2111], ["P", "2a", 0.3589, 0.5785, 0.6814], ["P", "2a", 0.4034, 0.6869, 0.9476], ["P", "2a", 0.4386, 0.5535, 0.4301]], "relaxed_in": "r²SCAN", "starting_structure": "a guess, made by putting other elements into another crystal's structure, and relaxing or resizing it with learned potentials"}, "ground_state": {"method": "r²SCAN", "program": "dft", "energy_above_hull_meV_per_atom": 26, "magnetic_order": "none"}, "notes_on_the_results": {"notes": ["The bands have a gap of 1.41 eV, against a gap of 1.42 eV without spin–orbit coupling.", "The sums count the calculated bands' states within 1.2 eV of the band edges, with BoltzTraP2's limit on the Fermi function's argument (fd._FD_XMAX) set to 60. For the second set, our script finds the mean squared velocity at each energy in bins of 0.005 meV, on up to eight randomly shifted k-meshes.", "BoltzTraP2 interpolated the bands from 2,347 k-points that symmetry leaves distinct, and misses further points near the edges by about 2 meV. The crystal's lattice planes lie up to 13.1 Å apart, so each k-point near a band edge was put on a line of 16 across the zone, at right angles to those planes. As a check, the sums were repeated with lines of half as many, and with a Fourier series that is smoother from one line to the next, each time with other random shifts. That changes the given tables of Seebeck coefficients and conductivities by 5% or less, with a coefficient's size taken as at least 86 μV/K and at most 500. Any that it changes by over 5%, or doesn't give, is null, as is an axis's coefficient wherever its conductivity is. So is any mass or power factor that rests on one, or itself changes by over 10%, or whose best doping isn't settled.", "The undoped values hang on the gap, and the coefficient above all on the assumption that electrons and holes have the same relaxation time. At 600 and 900 K they hold only for a perfect crystal, since a real one's defects can outnumber so few carriers. At 300 K so few carriers cross the gap that they aren't given.", "The remaining notes are on the crystal's structure and ground state.", "The crystal lies 26 meV per atom above another structure of this formula, one from our own calculations in space group Cm."]}, "run_times": {"this_property": ["r²SCAN+SOC single point with band energies, 6 runs (28 atoms, 24 k-points): from 29 s (bands at 33 k-points) to 4.1 min (bands at 134 k-points) on 16 vCPUs, summing to 15 min.", "r²SCAN+SOC single point with band energies, 9 runs (28 atoms, 24 k-points): from 4.4 min to 9.3 min (both of those: bands at 193 k-points) on 16 vCPUs (Intel Xeon), summing to 58 min.", "BoltzTraP2, band interpolation and Boltzmann transport, 3 runs (28 atoms, 42 bands): from 1.8 min to 2.1 min (both of those: 2,347 irreducible k-points) on 4 vCPUs (AMD EPYC), summing to 5.8 min.", "Together these used 20 vCPU-hours."]}}